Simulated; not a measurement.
{"formula": "Pd8SiAs2", "space_group": "C2/m", "property": "plasma frequency and Fermi velocity", "method": {"name": "r²SCAN", "program": "The DFT code and BoltzTraP2 26.3.1", "known_error": "In our tests on 28 metals, its plasma frequencies missed the measured ones by 13% in the median and were mostly too high, most of all in the magnets Fe and FeSn, at 1.7 and 2.6 times the measured."}, "notes": ["BoltzTraP2 interpolated the bands from 952 irreducible k-points. The sums over the Fermi surface are at 300 K, without spin–orbit coupling. The plasma frequency is Drude's, unscreened. All electrons are taken to have one mean free path λ, which isn't calculated. Correlations that make electrons heavier are left out."], "structure": {"cell": {"a": 14.4, "b": 4.105, "c": 6.012, "beta": 111.39}, "sites": [["Pd", "4i", 0.0881, 0, 0.441], ["Pd", "4i", 0.1691, 0, 0.9618], ["Pd", "4i", 0.3047, 0, 0.6986], ["Pd", "4i", 0.4698, 0, 0.1916], ["Si", "2a", 0, 0, 0], ["As", "4i", 0.3251, 0, 0.3158]], "relaxed_in": "r²SCAN", "starting_structure": "a calculated one from the Alexandria database"}, "values": {"plasma_frequency_eV": 4.2, "rms_fermi_velocity_1e5_m_per_s": 5.39, "resistivity_times_mean_free_path_1e-16_ohm_m2": 16.0, "lowest_plasma_frequency_eV": 3.34, "highest_plasma_frequency_eV": 4.72, "resistivity_times_mean_free_path_along_best_axis_1e-16_ohm_m2": 14.0, "resistivity_times_mean_free_path_along_worst_axis_1e-16_ohm_m2": 22.2}, "ground_state": {"method": "r²SCAN", "program": "dft", "energy_above_hull_meV_per_atom": 21, "magnetic_order": "none"}, "notes_on_the_results": {"notes": ["The plasma frequency is 4.72 eV along b, 4.42 at 7° from c and 3.34 at 7° from the normal to the bc plane, with a root mean square of 4.20. On their own k-mesh, these sums have 0.35 states per eV and atom at the Fermi level.", "The resistivity times λ is 14.0 × 10⁻¹⁶ Ω m² along b, 14.2 at 2° from c and 22.2 at 2° from the normal to the bc plane, with a harmonic mean of 16.0."]}, "run_times": {"this_property": ["r²SCAN single point with band energies, 5 runs (11 atoms, 315 k-points): from 13 s (bands at 128 k-points) to 33 s (bands at 952 k-points) on 16 vCPUs (AMD EPYC), summing to 1.8 min.", "BoltzTraP2, band interpolation and Boltzmann transport, 3 runs (11 atoms, 5 bands): from 4 s (128 irreducible k-points) to 6 s (952 irreducible k-points) on 4 vCPUs (AMD EPYC), summing to 15 s.", "Together these used 30 vCPU-minutes."]}}